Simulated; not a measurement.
{"film": "amorphous In–Zn oxide (In:Zn = 1:2)", "defect": "an oxygen vacancy", "series": "Oxygen vacancies in amorphous In–Zn oxide (In:Zn = 1:2), from site to site", "method": "Plane-wave PAW DFT in our DFT code, at the one k-point (¼, ¼, ¼) and at the film's own fixed lattice. r²SCAN found the structures, with the middle of a smooth cutoff at 330 eV in the searches and then at 540 eV. HSE06, DD-PBE0 and HISS are single points at those structures, at 510 eV. DD-PBE0 has 1/ε∞ = 0.249 of exact exchange, by the film's calculated ε∞, and HISS is a double range-separated hybrid. An even number of electrons was relaxed without spin, and then tested for a lower magnetic state in r²SCAN, but in the hybrids only at saddles with a narrow gap. \"HSE06, relaxed\" is no single point, but has each structure converged again in HSE06. At each charge DFT relaxed starting structures about the site, and for a full shell that stayed there a learned potential proposed more. The lowest form at the site was taken, which needn't be the lowest in the cell. Where hops were searched, it then settled, step by step, into any lower minimum that it reaches with its electrons kept, either over less than 0.2 eV or, if that minimum is no hop away, by a way no higher than its lowest hop. Values are for the settled form unless they say otherwise. A vacancy lies at that O site of the perfect film which is left over when all O are matched to those by the least movement, so it can move while trapped electrons stay on some of the same metals. An ionised one often settles at another site, and its main level then includes that move. Annealing, which wasn't done, would let an ionised one find lower sites and the glass close up further about it, and so raise its levels. A formation energy has the Fermi level at the conduction edge, counts O from ½O₂ and H from ½H₂ at rest, and has Kumagai and Oba's correction for a charge's images. A level (q/q′) is the Fermi level at which those charges tie. Levels are counted from the same method's conduction edge in the perfect cell, with its atoms at rest, so a negative one is in the gap and a positive one in the band. That edge is at Γ, from a 2×2×2 mesh. Electrons that spread over more than a quarter of the atoms are the band's, and give no value. Atoms' shares and charges, lengths and harmonic wavenumbers are r²SCAN's. A free energy adds the ideal gas and three modes for each atom that comes or goes, and no other change in the film's vibrations or edges. To see whether the glass itself had relaxed, each full shell's form was undone, with any missing O put back in the best of up to 25 holes. A form one hop away wasn't, and may include such a gain. It's the end of one of the lowest few hops, and others may end lower. In, Ga and Zn count as bonded to O within 2.65, 2.35 and 2.5 Å, and to H within 2.45, 2.2 and 2.25. A bond to O is broken or made if it passes that by 0.15 Å on both sides. Coordinates are in Å from the O, the vacant site, the H or the middle of two H.", "film's_making": "The film is modelled by 7 cubic, periodic and stoichiometric cells of 156 atoms, with no surface and no hydrogen of their own. A learned potential cooled each from a melt, at 10 K/ps from 1,900 to 700 K, at no pressure. 1 more of this film's cells was dropped for beginning to crystallise. r²SCAN relaxed the cells to zero pressure, though a cube keeps a shear stress of about 1 GPa, and aged them: it put a vacancy (neutral, and +2) or a proton at each O, or a hydride beside each metal atom, relaxed, undid that and relaxed again, and kept any form that was over 0.04 eV lower with no O–O or metal–metal bond. A wider search can still find lower ones. A sputtered or ALD film isn't made so, and its structure may differ.", "known_errors": "At 34 sites r²SCAN's search was repeated with twice the effort and another seed. Of their 60 forms, 49 kept their energy within 0.05 eV. Seven came out lower, by up to 0.4 eV (about 30% of r²SCAN's gap), and four higher, by up to 0.75. Forms in five compositions were relaxed again in cells eight times as large, in r²SCAN at the lower cutoff and with no new search. Some bare vacancies then gave their electrons to the band, and fell by 0.4 to 1.5 eV (30% of r²SCAN's gap or more), so the small cell can hold forms that a film wouldn't. They were all three neutral ones whose filled level lay within 0.3 eV of the conduction edge, three of 13 from there to 0.7, and seven of nine at +1 within 0.6, but none of 13 deeper forms. With electrons kept at the defect, 39 levels moved by 0.05 eV (root mean square; 4% of that gap), and 81 formation energies by 0.06, but 20 others, in which more than five atoms move over 0.5 Å, by 0.18 (15%). At the same structures, 16 r²SCAN levels differed in VASP by 0.04 eV, and 40 formation energies by 0.07 (root mean squares; 3 and 5% of the gap). From each method's conduction edge, 29 levels lay on average 0.57 eV higher in r²SCAN than in the RPA with G₀W₀'s edge, and 0.40 higher in HSE06 (19 and 14% of G₀W₀'s gap). DD-PBE0's and HISS's differed from the RPA's by 2 and 5% of it (root mean squares), though their gaps are 17% wider. Where the ionised vacancy barely stays at its site, how far it settles depends on the search. ", "lab_check": "We found no measured thermodynamic level or formation energy of this defect in an amorphous film, so those and their trends with composition are unchecked. In crystalline ZnO, each method makes the vacancy deep, with no stable +1 charge, as is observed. Its filled level's depth there was 32% (1.0 eV) less than its absorption peak's energy in HSE06, which misses our bar of 0.8 eV, and 9 to 11% less in DD-PBE0 and HISS. With no bar set, 53 neutral vacancies' filled levels in amorphous InGaZnO₄ were compared with the mean optical depths of states in two sorts of transistor, which were put down to vacancies only by comparison with DFT. On average HSE06's were 17 and 31% too shallow, DD-PBE0's 36 and 13% too deep, and HISS's within 15%. HSE06's gap of amorphous InGaZnO₄ is 21% under measured ones, and DD-PBE0's and HISS's are 8 to 9% over.", "cell": {"atoms": "In24 Zn48 O84", "side_Å": 12.44, "film's_density_g/cm³": 6.17}, "site": "cell 7, site 108 (InZn3), an O that was chosen at random, apart from its cell's others, but its defect then led to a lower form of the cell, in which it needn't be a typical one", "that_O_in_the_perfect_film": {"its_metals_(and_how_many_O_each_has)": "Zn at 1.93 Å (4 O), Zn at 2.01 Å (4 O), Zn at 2.02 Å (4 O), In at 2.31 Å (6 O)", "Bader_charge_e": -1.28, "electron's_potential_energy_over_the_mean_at_O_eV": -0.36, "atoms_within_3.5_Å_xyz": "O 0.00 0.00 0.00; Zn 1.60 -0.28 1.05; Zn -1.51 0.06 1.33; Zn -0.26 -1.39 -1.45; In 0.98 1.62 -1.33; O 0.70 -0.33 -2.81; O 2.82 0.73 -0.52; O -2.74 1.11 0.20; Zn -2.39 0.60 -1.69; O -0.92 1.74 -2.31; O 1.36 0.15 2.91; O -2.11 -1.25 -2.24; O 2.83 -1.68 0.80; O -2.20 -1.70 1.96"}, "cell's_gap_eV": {"r²SCAN": 0.84, "HSE06": 1.94, "DD-PBE0": 2.62, "HISS": 2.84, "HSE06, relaxed": 2.03}, "calculated_static_permittivity_in_the_correction": 14.1, "charges": [{"charge": "+2", "starting_structures": "26, of which 4 went to another place or bonding", "film's_change": {"furthest_move": "O by 1.23 Å", "move_over_0.5_Å": "4 O and 2 Zn", "bonds_broken": "1 In–O and 4 Zn–O", "bonds_made": "4 Zn–O"}, "atoms_within_3.5_Å_xyz": "Zn 1.69 -0.22 1.28; Zn -1.60 0.22 1.69; O 0.38 0.57 2.28; In 1.13 1.80 -1.46; O 2.49 0.64 -0.34; O -2.64 1.12 0.32; Zn -0.40 -1.70 -2.33; Zn -2.36 0.69 -1.57; O -0.83 1.75 -2.20; O 0.77 -0.30 -2.89; O -2.22 -1.13 -2.09; O -2.15 -1.64 2.12", "formation_energy_eV": {"r²SCAN": 3.45, "HSE06": 3.68, "DD-PBE0": 4.29, "HISS": 4.78, "HSE06, relaxed": 3.73}, "of_which_the_images'_correction_in_r²SCAN_eV": 0.35, "a_lower_form_one_hop_away": {"hop": "the vacancy moves", "barrier_in_r²SCAN_eV": 0.57, "formation_energy_eV": {"r²SCAN": 2.17, "HSE06": 2.37, "DD-PBE0": 2.99, "HISS": 3.46, "HSE06, relaxed": 2.42}}}, {"charge": "+1", "starting_structures": "3, of which 2 gave electrons to the conduction band", "trapped_electrons": {"of_the_highest_filled_level": "Zn with 2 O has 20% (and gains 0.36 e), In with 4 O has 15% (and gains 0.36 e)", "closest_of_those_metals": "Zn–In at 3.01 Å, against 3.11 in the perfect film"}, "film's_change": {"furthest_move": "O by 0.99 Å", "move_over_0.5_Å": "3 O and 2 Zn", "bonds_broken": "2 In–O and 3 Zn–O", "bonds_made": "1 In–O and 2 Zn–O"}, "trapped_electrons'_Kohn–Sham_level_eV": {"r²SCAN": -0.91, "HSE06": -1.62, "DD-PBE0": -2.28, "HISS": -2.28, "HSE06, relaxed": -1.51}, "formation_energy_eV": {"r²SCAN": 4.21, "HSE06": 4.19, "DD-PBE0": 4.51, "HISS": 4.72, "HSE06, relaxed": 4.21}, "of_which_the_images'_correction_in_r²SCAN_eV": 0.11}, {"charge": "0", "starting_structures": "39, of which 5 gave electrons to the conduction band", "trapped_electrons": {"of_the_highest_filled_level": "Zn with 2 O has 18% (and gains 0.54 e), In with 4 O has 16% (and gains 0.60 e)", "closest_of_those_metals": "Zn–In at 2.69 Å, against 3.11 in the perfect film"}, "film's_change": {"furthest_move": "O by 1.16 Å", "move_over_0.5_Å": "3 O and 2 Zn", "bonds_broken": "2 In–O and 3 Zn–O", "bonds_made": "1 In–O and 2 Zn–O"}, "atoms_within_3.5_Å_xyz": "Zn 1.48 0.05 0.92; In 1.07 1.84 -1.03; Zn -1.85 0.00 1.54; Zn -0.38 -1.70 -2.09; O -2.67 1.05 0.19; O -0.76 1.68 -2.28; Zn -2.32 0.63 -1.72; O 1.32 0.19 2.85; O 2.78 -1.36 0.81; O 2.88 0.27 -1.59; O -2.22 -1.24 -2.20; O -2.23 -1.81 1.98", "trapped_electrons'_Kohn–Sham_level_eV": {"r²SCAN": -0.66, "HSE06": -1.32, "DD-PBE0": -1.98, "HISS": -1.88, "HSE06, relaxed": -1.34}, "formation_energy_eV": {"r²SCAN": 3.72, "HSE06": 3.41, "DD-PBE0": 3.42, "HISS": 3.53, "HSE06, relaxed": 3.41}, "a_lower_form_one_hop_away": {"hop": "the vacancy moves", "barrier_in_r²SCAN_eV": 0.82, "formation_energy_eV": {"r²SCAN": 3.46, "HSE06": 3.26, "DD-PBE0": 3.27, "HISS": 3.66}}}], "level_(+2/0)_from_the_conduction_edge_eV": {"r²SCAN": 0.14, "HSE06": -0.13, "DD-PBE0": -0.43, "HISS": -0.63, "HSE06, relaxed": -0.16}, "that_level_with_the_lower_forms_one_hop_away_eV": {"r²SCAN": 0.65, "HSE06": 0.44, "DD-PBE0": 0.14, "HISS": 0.1}, "stable_charge_at_the_conduction_edge,_before_any_hop": {"r²SCAN": "+2", "HSE06": "0", "DD-PBE0": "0", "HISS": "0", "HSE06, relaxed": "0"}, "those_methods_agree_on_it": false, "levels_with_every_charge_at_the_chosen_site_eV": {"(+2/+1)": {"r²SCAN": 0.75, "HSE06": 0.51, "DD-PBE0": 0.22, "HISS": -0.07, "HSE06, relaxed": 0.48}, "(+1/0)": {"r²SCAN": -0.48, "HSE06": -0.78, "DD-PBE0": -1.09, "HISS": -1.19, "HSE06, relaxed": -0.8}}, "correlation_energy_U_there,_the_second_electron's_level_less_the_first's_eV": {"r²SCAN": -1.23, "HSE06": -1.3, "DD-PBE0": -1.31, "HISS": -1.12, "HSE06, relaxed": -1.29}, "notes": ["Adding this defect and undoing it lowered the cell by 0.78 eV in r²SCAN, so the search began again from the lower cell, in which the chosen O may have moved, and all values are counted from that.", "In HSE06, DD-PBE0 and HISS, the other charge is the stable one after that hop."], "note_on_the_runs": "A run of rough relaxations has up to four, with the time of all and the steps of the longest.", "run_times": ["rough r²SCAN relaxations of a search, in our DFT code, 77 runs (155 to 156 atoms): 28 to 758 s each on 8 vCPUs (AMD EPYC, Intel Xeon).", "relaxations with a learned potential, and not DFT, 6 runs (155 atoms): 5 to 9 s each on one shared H100.", "r²SCAN relaxation and single point, in our DFT code, 6 runs (155 to 156 atoms): 140 to 217 s each on 8 vCPUs (AMD EPYC).", "rough r²SCAN relaxations of a search, in our DFT code, 10 runs (155 to 156 atoms): 114 to 2,991 s each on 4 vCPUs (AMD EPYC, Intel Xeon).", "single points in HSE06, DD-PBE0, HISS, with the search for lower states, in our DFT code, 4 runs (155 to 156 atoms): 40 to 128 s each on one H100.", "HSE06 relaxation and single point, in our DFT code, 4 runs (155 to 156 atoms): 20 to 54 s each on one H100.", "the molecule O₂ in each method, in our DFT code (2 atoms): 65 s on one H200.", "r²SCAN force constants by finite differences, in our DFT code (156 atoms): 133 s on 8 vCPUs (AMD EPYC).", "rough r²SCAN relaxations of a search, in our DFT code (156 atoms): 7 s on one H200.", "single points in r²SCAN, HSE06, DD-PBE0, HISS, with the search for lower states, in our DFT code (156 atoms): 105 s on one H100.", "single points in HSE06, with the search for lower states, in our DFT code (156 atoms): 35 s on one H100.", "r²SCAN relaxation and single point, in our DFT code (156 atoms): 11 s on one H200."]}